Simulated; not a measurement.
{"series": "Core levels after adsorption of the compounds MCl4 on β-Si₃N₄(10-10) with 4.5 NH₂ and 4.5 NH per nm²", "what_changes": "the central atom M", "about": "These values are gathered from the members' own records, and the series may have further members that aren't given here. A pair of members is compared in the methods that have both. The methods disagree on it if two put it in opposite orders, each by more than any stated margin, and it's otherwise too close to tell if one is within that margin. Signs are counted likewise. A percentage is null where the mean size is within the margin. Agreement between methods doesn't show that they're right.", "quantities": [{"quantity": "shift of the named atom's line from the free molecule's, in eV", "methods_and_checks": ["Plane-wave PAW DFT in VASP 6.6.1, as the difference of total energies with and without a core hole, corrected on a surface for the hole's periodic images. Each functional takes the same structure, which r²SCAN+rVV10 in our DFT code relaxed, mostly from a learned potential's proposal. Each element's binding energies are tied to one measured line, so the functionals' agreement on their size shows little, and it's their changes between members that test them. The runs have a frozen core, and on our test molecules r²SCAN's 2p shifts of Al, Si, P and S were on average 6 to 7% larger than all-electron PySCF's, by up to 0.6 eV, and some metals' were off by as large a share or more. A small shift whose initial- and final-state parts nearly cancel can be off by a larger one. A member with unlike atoms of an element gives the sort that its note names. Unless the quantity names an element, that atom can be of another element from one member to the next, as the one that binds comes first. Outside metals each face has its own zero, its vacuum level, so a change of binding energy between faces includes that of their potentials, and spectra wouldn't show it as it stands. Members can differ in their site and coverage, and their own records have the known errors."], "members": [{"member": "SiCl4", "note": "2p3/2 of Si in SiCl4, bonded to 4 Cl, and to 2 N of the surface; counted from free SiCl4's Si bonded to 4 Cl; its sort is unchecked against measurements", "r²SCAN": -3.32, "HSE06": -3.29, "PBEsol": -3.32}, {"member": "ZrCl4", "note": "3d5/2 of Zr in ZrCl4, bonded to 4 Cl, and to 2 N of the surface; counted from free ZrCl4's Zr bonded to 4 Cl; its sort is unchecked against measurements", "r²SCAN": -3.11, "HSE06": -3.1, "PBEsol": -3.14}, {"member": "HfCl4", "note": "4f7/2 of Hf in HfCl4, bonded to 4 Cl, and to 2 N of the surface; counted from free HfCl4's Hf bonded to 4 Cl; its sort is unchecked against measurements", "r²SCAN": -3.14, "HSE06": -3.14, "PBEsol": -3.2}], "agreement": {"margin": 0.1, "all methods": {"on_each_member's_sign": {"agree": 3, "disagree": 0}, "on_each_pair's_order": {"agree": 2, "disagree": 0, "too_close_to_tell": 1}}, "HSE06 against r²SCAN": {"on_each_member's_sign": {"agree": 3, "disagree": 0}, "on_each_pair's_order": {"agree": 2, "disagree": 0, "too_close_to_tell": 1}, "mean_difference": 0.0133, "mean_absolute_difference_as_percent_of_the_mean_size": 0.4, "mean_absolute_difference_in_changes_between_members_as_percent_of_their_mean_size": 14.3}, "PBEsol against r²SCAN": {"on_each_member's_sign": {"agree": 3, "disagree": 0}, "on_each_pair's_order": {"agree": 2, "disagree": 0, "too_close_to_tell": 1}, "mean_difference": -0.03, "mean_absolute_difference_as_percent_of_the_mean_size": 0.9, "mean_absolute_difference_in_changes_between_members_as_percent_of_their_mean_size": 28.6}}}, {"quantity": "Cl 2p3/2 binding energy from the clean face's vacuum level, in eV", "methods_and_checks": ["Plane-wave PAW DFT in VASP 6.6.1, as the difference of total energies with and without a core hole, corrected on a surface for the hole's periodic images. Each functional takes the same structure, which r²SCAN+rVV10 in our DFT code relaxed, mostly from a learned potential's proposal. Each element's binding energies are tied to one measured line, so the functionals' agreement on their size shows little, and it's their changes between members that test them. The runs have a frozen core, and on our test molecules r²SCAN's 2p shifts of Al, Si, P and S were on average 6 to 7% larger than all-electron PySCF's, by up to 0.6 eV, and some metals' were off by as large a share or more. A small shift whose initial- and final-state parts nearly cancel can be off by a larger one. A member with unlike atoms of an element gives the sort that its note names. Unless the quantity names an element, that atom can be of another element from one member to the next, as the one that binds comes first. Outside metals each face has its own zero, its vacuum level, so a change of binding energy between faces includes that of their potentials, and spectra wouldn't show it as it stands. Members can differ in their site and coverage, and their own records have the known errors."], "members": [{"member": "SiCl4", "note": "2p3/2 of Cl in SiCl4, bonded to Si; its sort is unchecked against measurements", "r²SCAN": 202.45, "HSE06": 202.42, "PBEsol": 202.49}, {"member": "ZrCl4", "note": "2p3/2 of Cl in ZrCl4, bonded to Zr; the mean of 2 at 202.24 and 2 at 202.72 in r²SCAN; its sort is unchecked against measurements", "r²SCAN": 202.48, "HSE06": 202.48, "PBEsol": 202.52}, {"member": "HfCl4", "note": "2p3/2 of Cl in HfCl4, bonded to Hf; its sort is unchecked against measurements", "r²SCAN": 202.62, "HSE06": 202.62, "PBEsol": 202.65}], "agreement": {"margin": 0.1, "all methods": {"on_each_member's_sign": {"agree": 3, "disagree": 0}, "on_each_pair's_order": {"agree": 2, "disagree": 0, "too_close_to_tell": 1}}, "HSE06 against r²SCAN": {"on_each_member's_sign": {"agree": 3, "disagree": 0}, "on_each_pair's_order": {"agree": 2, "disagree": 0, "too_close_to_tell": 1}, "mean_difference": -0.01, "mean_absolute_difference_as_percent_of_the_mean_size": 0.0, "mean_absolute_difference_in_changes_between_members_as_percent_of_their_mean_size": 17.6}, "PBEsol against r²SCAN": {"on_each_member's_sign": {"agree": 3, "disagree": 0}, "on_each_pair's_order": {"agree": 2, "disagree": 0, "too_close_to_tell": 1}, "mean_difference": 0.0367, "mean_absolute_difference_as_percent_of_the_mean_size": 0.0, "mean_absolute_difference_in_changes_between_members_as_percent_of_their_mean_size": 5.9}}}, {"quantity": "shift from the substrate's own line, of a surface atom that the species has changed, in eV", "methods_and_checks": ["Plane-wave PAW DFT in VASP 6.6.1, as the difference of total energies with and without a core hole, corrected on a surface for the hole's periodic images. Each functional takes the same structure, which r²SCAN+rVV10 in our DFT code relaxed, mostly from a learned potential's proposal. Each element's binding energies are tied to one measured line, so the functionals' agreement on their size shows little, and it's their changes between members that test them. The runs have a frozen core, and on our test molecules r²SCAN's 2p shifts of Al, Si, P and S were on average 6 to 7% larger than all-electron PySCF's, by up to 0.6 eV, and some metals' were off by as large a share or more. A small shift whose initial- and final-state parts nearly cancel can be off by a larger one. A member with unlike atoms of an element gives the sort that its note names. Unless the quantity names an element, that atom can be of another element from one member to the next, as the one that binds comes first. Outside metals each face has its own zero, its vacuum level, so a change of binding energy between faces includes that of their potentials, and spectra wouldn't show it as it stands. Members can differ in their site and coverage, and their own records have the known errors."], "members": [{"member": "SiCl4", "note": "1s of surface N bonded to 2 H and Si, and to Si of the species; its sort is unchecked against measurements", "r²SCAN": 2.0, "HSE06": 2.0, "PBEsol": 1.84}, {"member": "ZrCl4", "note": "1s of surface N bonded to 2 H and Si, and to Zr of the species; its sort is unchecked against measurements", "r²SCAN": 1.36, "HSE06": 1.4, "PBEsol": 1.22}, {"member": "HfCl4", "note": "1s of surface N bonded to 2 H and Si, and to Hf of the species; its sort is unchecked against measurements", "r²SCAN": 1.38, "HSE06": 1.37, "PBEsol": 1.23}], "agreement": {"margin": 0.1, "all methods": {"on_each_member's_sign": {"agree": 3, "disagree": 0}, "on_each_pair's_order": {"agree": 2, "disagree": 0, "too_close_to_tell": 1}}, "HSE06 against r²SCAN": {"on_each_member's_sign": {"agree": 3, "disagree": 0}, "on_each_pair's_order": {"agree": 2, "disagree": 0, "too_close_to_tell": 1}, "mean_difference": 0.01, "mean_absolute_difference_as_percent_of_the_mean_size": 1.1, "mean_absolute_difference_in_changes_between_members_as_percent_of_their_mean_size": 7.8}, "PBEsol against r²SCAN": {"on_each_member's_sign": {"agree": 3, "disagree": 0}, "on_each_pair's_order": {"agree": 2, "disagree": 0, "too_close_to_tell": 1}, "mean_difference": -0.15, "mean_absolute_difference_as_percent_of_the_mean_size": 9.5, "mean_absolute_difference_in_changes_between_members_as_percent_of_their_mean_size": 3.1}}}]}